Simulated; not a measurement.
{"formula": "La2Co3CuAs4", "space_group": "P-4m2", "property": "magnetic moments under pressure", "method": {"name": "r²SCAN, from cells of slightly less and more volume with the shape and atoms relaxed, at 0 K", "program": "dft", "known_error": "In our tests of r²SCAN on three strongly magnetic metals, the net moment's fall with pressure was within 12% of the measured one in two of them, but three times too small in YFe₂, and in 29 crystals whose d ln m/d ln V was 1 or more, another meta-GGA found no magnetic order in half, and typically differed by a factor of two in the rest."}, "notes": ["The remaining notes are on the crystal's structure and ground state.", "r²SCAN puts the magnetic metals Cr, Fe and Co too low in energy beside many of their compounds, so one that has been made can seem unstable, most of all where that element is among its competing phases.", "r²SCAN can give a metal moments that are too large, or that the real one lacks, and can choose the wrong order."], "caution": "The crystal's structure or ground state is in some doubt; see the notes after the results.", "structure": {"cell": {"a": 4.233, "c": 9.592}, "sites": [["La", "2g", 0, 0.5, 0.2565], ["Co", "1a", 0, 0, 0], ["Co", "2g", 0, 0.5, 0.6075], ["Cu", "1b", 0.5, 0.5, 0], ["As", "1c", 0.5, 0.5, 0.5], ["As", "1d", 0, 0, 0.5], ["As", "2g", 0, 0.5, 0.8573]], "relaxed_in": "r²SCAN", "starting_structure": "a calculated one from the Alexandria database"}, "values": {"log_moment_slope_with_log_volume": 1.07, "hydrostatic_bulk_modulus_GPa": 115}, "ground_state": {"method": "r²SCAN", "program": "dft", "energy_above_hull_meV_per_atom": 59, "magnetic_order": "antiferromagnetic", "kind_of_order_is_decided_in_this_method": false}, "notes_on_the_results": {"notes": ["With 2% less and more volume (steps of 0.02 in ln V), and the shape and atoms relaxed, in the same magnetic order, the pressure changes by +2.42 and −2.19 GPa, which is a bulk modulus of 115 GPa. Each 1% of volume changes a by 0.35% and c by 0.31%.", "The integral of the spin density's size, which is 0.22 μB per atom, changes by −2.13% when squeezed and by +2.14% when stretched, so d ln m/d ln V is 1.07.", "The remaining notes are on the crystal's structure and ground state.", "The magnetic order is undecided, since the lowest states are too close to rank with confidence."]}, "run_times": {"this_property": ["r²SCAN relaxation in a fixed cell, 5 runs (20 atoms, 288 k-points, spin-polarised): from 70 s (2 steps) to 1.8 min (4 steps) on 16 vCPUs (AMD EPYC), summing to 7.3 min."]}}